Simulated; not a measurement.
{"formula": "C18H34Ge4S2", "space_group": "P-1", "property": "electric field gradients and quadrupole couplings", "method": {"name": "r²SCAN+rVV10", "program": "dft", "known_error": "In our tests on 74 crystals, 83 quadrupole couplings of various elements lay typically 10% from the measured ones, and within 25% four times in five, though small ones can be far off."}, "notes": ["The gradients are for atoms at rest. Vzz is the tensor's principal value of largest size. A coupling is the size of eQVzz/h, for the isotope's tabulated quadrupole moment Q (Stone, IAEA, INDC(NDS)-0833, 2021). A site's number counts its element's sites in the structure's order.", "Our tests had no ²H. Where water or a CH₃, NH₃ or NH₄ group turns, a measured coupling is an average, and can be far smaller.", "The remaining notes are on the crystal's structure and ground state.", "In a crystal of molecules, the gap in r²SCAN+rVV10 was typically 35 to 45% narrower than by G₀W₀ in our tests."], "caution": "Some of these results are doubtful; see the notes after them.", "values": {"sites": {"Ge1": {"Vzz_1e21_V_per_m2": 3.31, "asymmetry": 0.32, "isotope": "73Ge", "quadrupole_coupling_size_MHz": 15.7, "highest_NQR_line_MHz": 2.59}, "Ge2": {"Vzz_1e21_V_per_m2": 5.81, "asymmetry": 0.26, "isotope": "73Ge", "quadrupole_coupling_size_MHz": 27.5, "highest_NQR_line_MHz": 4.57}, "C1": {"Vzz_1e21_V_per_m2": 0.139, "asymmetry": 0.46}, "C2": {"Vzz_1e21_V_per_m2": -1.97, "asymmetry": 0.47}, "C3": {"Vzz_1e21_V_per_m2": -0.188, "asymmetry": 0.38}, "C4": {"Vzz_1e21_V_per_m2": -2.79, "asymmetry": 0.15}, "C5": {"Vzz_1e21_V_per_m2": 1.84, "asymmetry": 0.21}, "C6": {"Vzz_1e21_V_per_m2": 0.21, "asymmetry": 0.27}, "C7": {"Vzz_1e21_V_per_m2": -0.107, "asymmetry": 0.9}, "C8": {"Vzz_1e21_V_per_m2": 2.1, "asymmetry": 0.16}, "C9": {"Vzz_1e21_V_per_m2": 0.127, "asymmetry": 0.55}, "H1": {"Vzz_1e21_V_per_m2": 2.87, "asymmetry": 0.02, "isotope": "2H", "quadrupole_coupling_size_MHz": 0.198, "highest_NQR_line_MHz": 0.15}, "H2": {"Vzz_1e21_V_per_m2": 2.88, "asymmetry": 0.02, "isotope": "2H", "quadrupole_coupling_size_MHz": 0.199, "highest_NQR_line_MHz": 0.15}, "H3": {"Vzz_1e21_V_per_m2": 2.88, "asymmetry": 0.02, "isotope": "2H", "quadrupole_coupling_size_MHz": 0.199, "highest_NQR_line_MHz": 0.15}, "H4": {"Vzz_1e21_V_per_m2": 2.84, "asymmetry": 0.02, "isotope": "2H", "quadrupole_coupling_size_MHz": 0.196, "highest_NQR_line_MHz": 0.148}, "H5": {"Vzz_1e21_V_per_m2": 2.86, "asymmetry": 0.03, "isotope": "2H", "quadrupole_coupling_size_MHz": 0.198, "highest_NQR_line_MHz": 0.15}, "H6": {"Vzz_1e21_V_per_m2": 2.9, "asymmetry": 0.02, "isotope": "2H", "quadrupole_coupling_size_MHz": 0.2, "highest_NQR_line_MHz": 0.151}, "H7": {"Vzz_1e21_V_per_m2": 2.87, "asymmetry": 0.02, "isotope": "2H", "quadrupole_coupling_size_MHz": 0.198, "highest_NQR_line_MHz": 0.15}, "H8": {"Vzz_1e21_V_per_m2": 2.88, "asymmetry": 0.01, "isotope": "2H", "quadrupole_coupling_size_MHz": 0.199, "highest_NQR_line_MHz": 0.15}, "H9": {"Vzz_1e21_V_per_m2": 2.81, "asymmetry": 0.02, "isotope": "2H", "quadrupole_coupling_size_MHz": 0.194, "highest_NQR_line_MHz": 0.147}, "H10": {"Vzz_1e21_V_per_m2": 2.86, "asymmetry": 0.02, "isotope": "2H", "quadrupole_coupling_size_MHz": 0.198, "highest_NQR_line_MHz": 0.15}, "H11": {"Vzz_1e21_V_per_m2": 2.89, "asymmetry": 0.02, "isotope": "2H", "quadrupole_coupling_size_MHz": 0.2, "highest_NQR_line_MHz": 0.151}, "H12": {"Vzz_1e21_V_per_m2": 2.9, "asymmetry": 0.07, "isotope": "2H", "quadrupole_coupling_size_MHz": 0.2, "highest_NQR_line_MHz": 0.154}, "H13": {"Vzz_1e21_V_per_m2": 2.87, "asymmetry": 0.02, "isotope": "2H", "quadrupole_coupling_size_MHz": 0.199, "highest_NQR_line_MHz": 0.15}, "H14": {"Vzz_1e21_V_per_m2": 2.88, "asymmetry": 0.02, "isotope": "2H", "quadrupole_coupling_size_MHz": 0.199, "highest_NQR_line_MHz": 0.151}, "H15": {"Vzz_1e21_V_per_m2": 2.93, "asymmetry": 0.07, "isotope": "2H", "quadrupole_coupling_size_MHz": 0.202, "highest_NQR_line_MHz": 0.155}, "H16": {"Vzz_1e21_V_per_m2": 2.89, "asymmetry": 0.02, "isotope": "2H", "quadrupole_coupling_size_MHz": 0.2, "highest_NQR_line_MHz": 0.151}, "H17": {"Vzz_1e21_V_per_m2": 2.9, "asymmetry": 0.02, "isotope": "2H", "quadrupole_coupling_size_MHz": 0.201, "highest_NQR_line_MHz": 0.151}, "S": {"Vzz_1e21_V_per_m2": 16.9, "asymmetry": 0.54, "Vzz_axis": "at 47° to its shortest bond (to C)", "isotope": "33S", "quadrupole_coupling_size_MHz": 28.3, "highest_NQR_line_MHz": 14.8}}}, "structure": {"cell": {"a": 6.633, "b": 8.369, "c": 12.243, "alpha": 92.22, "beta": 95.35, "gamma": 111.97}, "sites": [["Ge", "2i", 0.2074, 0.4632, 0.2443], ["Ge", "2i", 0.2599, 0.7429, 0.3306], ["C", "2i", 0.0497, 0.7333, 0.4348], ["C", "2i", 0.0692, 0.9822, 0.0424], ["C", "2i", 0.1058, 0.6724, 0.793], ["C", "2i", 0.2134, 0.8714, 0.2082], ["C", "2i", 0.2946, 0.0405, 0.0583], ["C", "2i", 0.3375, 0.3348, 0.3383], ["C", "2i", 0.3409, 0.5053, 0.1073], ["C", "2i", 0.3742, 0.9769, 0.1508], ["C", "2i", 0.439, 0.1206, 0.6067], ["H", "2i", 0.0598, 0.8629, 0.4599], ["H", "2i", 0.1164, 0.3429, 0.6032], ["H", "2i", 0.083, 0.6723, 0.5078], ["H", "2i", 0.1254, 0.7812, 0.851], ["H", "2i", 0.1889, 0.5951, 0.8322], ["H", "2i", 0.1839, 0.7223, 0.7202], ["H", "2i", 0.2669, 0.5769, 0.0556], ["H", "2i", 0.2605, 0.3123, 0.4142], ["H", "2i", 0.3123, 0.2104, 0.2959], ["H", "2i", 0.3245, 0.1286, 0.6631], ["H", "2i", 0.3141, 0.3822, 0.063], ["H", "2i", 0.3989, 0.1265, 0.0048], ["H", "2i", 0.4001, 0.1669, 0.5286], ["H", "2i", 0.419, -0.0143, 0.5929], ["H", "2i", 0.4534, 0.9912, 0.8246], ["H", "2i", 0.4833, 0.4205, 0.8769], ["H", "2i", 0.487, 0.5929, 0.6409], ["S", "2i", 0.0392, 0.1502, 0.8546]], "relaxed_in": "r²SCAN+rVV10", "starting_structure": "a measured one from the Crystallography Open Database"}, "ground_state": {"method": "r²SCAN+rVV10", "program": "dft", "energy_above_hull_meV_per_atom": 136, "magnetic_order": "none"}, "notes_on_the_results": {"notes": ["By Löwdin's projections, S's p orbital along the axis of Vzz holds 0.97 electrons, and the two across it 1.52 each on average. These counts move charge from anions to cations, so they compare only between sites with like neighbours, and to about 0.03 electron. In our tests such counts followed large changes of a gradient, but not always those of about 10%.", "Where the asymmetry is near 1, Vzz's sign and axis say little.", "The remaining notes are on the crystal's structure and ground state.", "Its volume ends 5% smaller than in the measured structure from which it began. The calculation leaves out thermal and zero-point expansion."]}, "run_times": {"this_property": ["r²SCAN+rVV10 single point with electric field gradients (58 atoms, 80 k-points): 25 s on 16 vCPUs (AMD EPYC).", "r²SCAN+rVV10 single point (58 atoms, 80 k-points): 60 s on 16 vCPUs (Intel Xeon).", "Together these used 23 vCPU-minutes."]}}